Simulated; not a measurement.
{"formula": "La3Au2Sn2", "space_group": "C2/m", "property": "electric field gradients and quadrupole couplings", "method": {"name": "r²SCAN", "program": "dft", "known_error": "These runs use's own PAW data, which differ from the ground state's."}, "notes": ["The gradients are for atoms at rest. Vzz is the tensor's principal value of largest size. A coupling is the size of eQVzz/h, for the isotope's tabulated quadrupole moment Q (Stone, IAEA, INDC(NDS)-0833, 2021). A site's number counts its element's sites in the structure's order.", "Spin–orbit coupling is left out, which can move the gradients at and beside Au and Sn. In our tests it moved some heavy elements' by next to nothing, and Bi's in Bi₂Se₃ by over half."], "caution": "Some of these results are doubtful; see the notes after them.", "structure": {"cell": {"a": 11.826, "b": 4.626, "c": 7.904, "beta": 109.27}, "sites": [["La", "2a", 0, 0, 0], ["La", "4i", 0.1713, 0, 0.657], ["Au", "4i", 0.3222, 0, 0.0629], ["Sn", "4i", 0.4493, 0, 0.6577]], "relaxed_in": "r²SCAN", "starting_structure": "a calculated one from the Alexandria database"}, "values": {"sites": {"La1": {"Vzz_1e21_V_per_m2": 5.88, "asymmetry": 0.66, "isotope": "139La", "quadrupole_coupling_size_MHz": 29.3, "highest_NQR_line_MHz": 5.98}, "La2": {"Vzz_1e21_V_per_m2": -4.96, "asymmetry": 0.08, "isotope": "139La", "quadrupole_coupling_size_MHz": 24.7, "highest_NQR_line_MHz": 5.29}, "Au": {"Vzz_1e21_V_per_m2": 30.5, "asymmetry": 0.35, "Vzz_axis": "at 90° to its shortest bond (to Au)", "isotope": "197Au", "quadrupole_coupling_size_MHz": 404, "highest_NQR_line_MHz": 206}, "Sn": {"Vzz_1e21_V_per_m2": 16.1, "asymmetry": 0.65}}}, "ground_state": {"method": "r²SCAN", "program": "dft", "energy_above_hull_meV_per_atom": 22, "magnetic_order": "none"}, "notes_on_the_results": {"notes": ["By Löwdin's projections in the DFT code, Au's d orbitals hold 9.61 electrons, and dxy + dx²−y² − (dxz + dyz)/2 − dz² is −0.01, with z along the axis of Vzz. These counts move charge from anions to cations, so they compare only between sites with like neighbours, and to about 0.03 electron. A positive imbalance makes Vzz more positive, but uneven p orbitals, which aren't counted, often outweigh it.", "The gradient at Au is less sure than the known error says. Those of linear gold(I) were 11 to 38% too small, and those of square-planar gold(III) up to 1.9 mm/s off, most of all where the measured one is near zero.", "At La1, La2 and Sn, a coarser mesh of k-points may change the gradient by up to a quarter, or by 0.04 × 10²¹ V/m² where it is small."]}, "run_times": {"this_property": ["r²SCAN single point with electric field gradients (7 atoms, 1,944 k-points): 97 s on 16 vCPUs (Intel Xeon).", "r²SCAN single point with electric field gradients on a coarser k-mesh as a check (7 atoms, 972 k-points): 3.3 min on 4 vCPUs (Intel Xeon).", "r²SCAN single point (7 atoms, 480 k-points): 17 s on 16 vCPUs (AMD EPYC).", "Together these used 44 vCPU-minutes."]}}